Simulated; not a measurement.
{"formula": "CaAl2O4", "space_group": "P2_1/c", "property": "point defect", "of": {"defect": "interstitial H"}, "method": {"name": "r²SCAN supercell at one k-point, searched from several starting structures in PBEsol, corrected for its size, and set against HSE06's band edges", "program": "VASP 6.6.1, with our DFT code for the band edges and the permittivity, and pydefect 0.10.1 for the correction", "known_error": "Hydrogen's levels were 0.07 eV from measured ones on average in eight semiconductors, though in wide gaps it came out deep where a shallow state is also seen; formation energies were 0.5 eV off for Schottky and Frenkel pairs, nearly all in halides, and a like calculation of neutral oxygen vacancies was 0.8 eV off."}, "notes": ["Charges from +1 to −1 were calculated, in a supercell of 112 atoms whose images lie 11.7 Å apart. There, at one mean-value k-point, away from Γ, VASP relaxed eleven defect structures with PBEsol, and then, with r²SCAN, the best at each charge that the defect held. A relaxation stops, often at its first step in the second functional, once it is predicted to gain under 4 meV more in the first or 8 meV in the second, and that gain is counted. One that runs out of steps may have up to 50 meV left. The size correction (after Kumagai and Oba) uses a static permittivity of 7.9 to 11.0 by axis.", "Only its likeliest places were calculated, so a lower one may have been missed. Only the nearest neighbours are listed, so longer bonds may be left out. HSE06 often makes so wide a gap too narrow, by a few tenths of an eV or, in the widest, by over 2 eV, so levels may lie further from one edge or both than is given, and one just inside the true gap may be missed. The edges' error also passes into the formation energies of charged states, and of those with a shallow or localised carrier.", "The remaining notes are on the crystal's structure and ground state.", "The measured crystal that matches it was made under high pressure, and may be only metastable at normal pressure.", "A real form can lie above another if it is made at high pressure or temperature. DFT can also misrank two forms, as r²SCAN puts rutile above anatase, and hcp Co above bcc.", "The gap in r²SCAN is typically 20 to 30% too narrow, by our tests."], "caution": "The crystal's structure or ground state is in some doubt; see the notes after the results.", "values": {"host_band_gap_eV": 6.26, "stable_charges": [1, -1], "transition_levels": [{"charges": "+1/-1", "above_valence_band_eV": 4.34, "below_conduction_band_eV": 1.92}], "formation_energy_with_fermi_level_at_valence_band_top_eV": {"+1": -2.19, "0": 3.08, "-1": 6.48}, "formation_energy_with_fermi_level_in_mid_gap_eV": 0.94, "growth_for_these_energies": {"favours_the_defect": "most", "chemical_potentials_from_elements_at_0_K_eV": {"H": -0.71}, "in_equilibrium_with": ["H₂ gas at 1000 K and 1 bar"]}}, "structure": {"cell": {"a": 7.937, "b": 8.604, "c": 10.274, "beta": 94.99}, "sites": [["Ca", "4e", 0.0008, 0.2141, 0.128], ["Ca", "4e", 0.4653, 0.2413, 0.1461], ["Al", "4e", 0.1787, 0.5559, 0.1388], ["Al", "4e", 0.2255, 0.0591, 0.3682], ["Al", "4e", 0.2934, 0.6081, 0.6162], ["Al", "4e", 0.304, 0.0976, 0.8901], ["O", "4e", 0.0212, 0.5156, 0.8301], ["O", "4e", 0.151, 0.7424, 0.0726], ["O", "4e", 0.2147, 0.0654, 0.0393], ["O", "4e", 0.23, 0.2442, 0.2921], ["O", "4e", 0.2712, 0.0777, 0.5376], ["O", "4e", 0.2844, 0.5752, 0.2974], ["O", "4e", 0.3495, 0.5665, 0.7824], ["O", "4e", 0.4886, 0.6578, 0.5612]], "relaxed_in": "r²SCAN", "starting_structure": "a measured one from the Crystallography Open Database"}, "ground_state": {"method": "r²SCAN", "program": "our DFT code", "energy_above_hull_meV_per_atom": 10, "magnetic_order": "none"}, "notes_on_the_results": {"notes": ["Aligned by the mean electrostatic potential, HSE06's valence-band top lies 0.82 eV below r²SCAN's, and its conduction-band bottom 0.19 eV above r²SCAN's, whose gap is 5.26 eV with the supercell's settings. Unless it is said below, a deep level stays put while those edges move, so its depth changes by that edge's shift.", "The level (+1/−1) takes more than one electron at once (negative U), and there the charge 0 lies 0.93 eV higher.", "At a charge of +1, it has 1 O at 1.02 Å. At a charge of −1, it has 2 Al at 1.84 to 1.96 Å and 1 Ca at 2.26 Å.", "H₂ is taken as no richer than at 1000 K and 1 bar, and all else is at 0 K. Steam and hydrogen's other gaseous compounds are counted only as solids at 0 K, so in a crystal that hydrogen reduces easily the true formation energy is higher. With the Fermi level less than 2.19 eV above the valence-band top its energy is below zero, so it would form until it had pushed the Fermi level back.", "The remaining notes are on the crystal's structure and ground state.", "The crystal lies 10 meV per atom above another structure of this formula, one from the Materials Project in space group P2_1/m."]}, "run_times": {"this_property": ["Our DFT code, r²SCAN single point (56 atoms, 18 k-points): 10 s on 16 vCPUs (AMD EPYC).", "Our DFT code, HSE06 single point with band energies (56 atoms, 8 k-points, bands at 2 k-points): 3.9 min on 16 vCPUs (AMD EPYC).", "Our DFT code, r²SCAN single point with band energies (56 atoms, 36 k-points, bands at 4 k-points): 15 s on 16 vCPUs (AMD EPYC).", "Our DFT code, r²SCAN DFPT Γ-point phonons, permittivity and Born charges with their ground state (56 atoms, 18 k-points, further k-points of its own for the field's response): 2.3 min on 16 vCPUs (AMD EPYC).", "pydefect, finite-size charge corrections, 11 runs: 2 to 3 s each on 4 vCPUs (AMD EPYC), summing to 25 s.", "Its runs, timed or not, include those on the perfect crystal, and any on an element, but not those behind its hull of competing phases."]}}